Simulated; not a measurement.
{"formula": "La2Ni3", "space_group": "Cmce", "property": "orbital make-up of the electronic states", "method": {"name": "r²SCAN, with Löwdin's projections of the states", "program": "our DFT code", "known_error": "In our tests on 61 crystals, our DFT code and VASP agreed within 0.05 eV on a centre and 1 point on a share nine times in ten, but another choice of orbitals often changes a share by 10 to 60% of itself, and typically moves a centre by 0.1 eV, or by 0.3 for an early metal's d and 0.7 for a metal's p."}, "notes": ["Our DFT code projects the states on free atoms' orbitals, made orthogonal by Löwdin's method, and our own script averages over energy, so counts and shares are approximate.", "A shell's centre is the mean energy of the middle 80% of its filled states, over all its element's atoms, and its marks are the means around their 10% and 90% points. Its count includes its share of the bonds, so a formally empty shell has one too.", "Energies are from the Fermi level, and states are counted down to −12 eV, or −17 for La 5d. A shell may have gaps between its marks, so its centre is a mean and needn't be a level. Weight in a distant band can pull a mark far out, and the centre too.", "Densities of states are of both spins, and are converged to about 5%, except beside narrow peaks and in dips. Those at the Fermi level are averaged over about 0.1 eV, so beside a steep edge they take in its tail.", "The rest of the states lies in shells that aren't named, such as most elements' outer s, or in no orbital, as between the atoms. Most metals' empty p shells aren't projected on, so their neighbours' counts and shares take in part of that weight.", "The d shell of La is wide enough to take in part of the neighbours' states, so its weight in the filled states and at the Fermi level can be too high.", "The f shell of La is empty in the free atom, so its count is mixed in from other states, and its weight in the filled states and at the Fermi level depends much on the projection."], "values": {"filled_shells": {"La 5d": {"electrons_per_atom": 2.5, "centre_eV": -2.37, "lower_mark_eV": -4.3, "upper_mark_eV": -0.4}, "La 4f": {"electrons_per_atom": 0.2, "centre_eV": -1.83, "lower_mark_eV": -3.2, "upper_mark_eV": -0.4}, "Ni 3d": {"electrons_per_atom": 8.8, "centre_eV": -1.95, "lower_mark_eV": -3.0, "upper_mark_eV": -0.9}}, "states_at_the_fermi_level_per_eV_per_atom": 0.84, "mean_states_per_eV_per_atom_in_ranges_from_the_fermi_level": {"−1.5 to 0 eV": 1.37, "−0.3 to 0 eV": 0.7, "0 to 0.3 eV": 0.93, "0 to 1.5 eV": 0.95}, "shares_at_the_fermi_level_percent": {"La 5d": 43, "Ni 3d": 35, "La 4f": 4, "the rest": 17}, "states_at_the_fermi_level_per_eV_per_atom_of_its_element": {"La 5d": 0.91, "La 4f": 0.084, "Ni 3d": 0.5}}, "structure": {"cell": {"a": 4.962, "b": 9.614, "c": 7.947}, "sites": [["La", "8f", 0, 0.154, 0.4052], ["Ni", "4a", 0, 0, 0], ["Ni", "8e", 0.25, 0.4114, 0.25]], "relaxed_in": "r²SCAN", "starting_structure": "a measured one from the Crystallography Open Database"}, "ground_state": {"method": "r²SCAN", "program": "our DFT code", "energy_above_hull_meV_per_atom": 3, "magnetic_order": "none"}, "notes_on_the_results": {"notes": ["Within 1.5 eV of the Fermi level the density of states, per eV and atom and averaged over about 0.1 eV, is highest (2.75) at −1.30 eV. Within 1.5 eV of the Fermi level it is lowest (0.51) at −0.60 eV."]}, "run_times": {"this_property": ["Our DFT code, r²SCAN single point with density of states (10 atoms, 320 k-points, 2,025-point k-mesh for the density of states): 59 s on 16 vCPUs (AMD EPYC)."]}}